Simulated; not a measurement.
{"formula": "Li3IrF7", "space_group": "Cm", "property": "electric field gradients and quadrupole couplings", "method": {"name": "r²SCAN", "program": "dft", "known_error": "These runs use the DFT code's usual PAW data, as the ground state did."}, "notes": ["The gradients are for atoms at rest. Vzz is the tensor's principal value of largest size. A coupling is the size of eQVzz/h, for the isotope's tabulated quadrupole moment Q (Stone, IAEA, INDC(NDS)-0833, 2021). A site's number counts its element's sites in the structure's order.", "Spin–orbit coupling is left out, which can move the gradients at and beside Ir. In our tests it moved some heavy elements' by next to nothing, and Bi's in Bi₂Se₃ by over half.", "The gradients are those of the magnetic state, whose order, uneven filling of the orbitals or slight distortion can give a site a gradient or an asymmetry that the structure's symmetry forbids. Where it makes a site's atoms differ, the largest is given. An NQR line leaves out the hyperfine field of that order, which would split it.", "The gradient at Ir depends on how its open d shell is filled, which spin–orbit coupling, left out here, can change. In our tests on four salts of Fe with nearly degenerate d orbitals, the splittings were mostly 1.6 to 3 times too large.", "The remaining notes are on the crystal's structure and ground state.", "The magnetic orders were compared without spin–orbit coupling, which is strong on Ir, and can change which is lowest.", "r²SCAN can choose the wrong magnetic order, or give one to a crystal that really has none."], "caution": "Some of these results are doubtful; see the notes after them.", "values": {"sites": {"Li1": {"Vzz_1e21_V_per_m2": -0.173, "asymmetry": 0.91, "isotope": "7Li", "quadrupole_coupling_size_MHz": 0.168, "highest_NQR_line_MHz": 0.095}, "Li2": {"Vzz_1e21_V_per_m2": -0.109, "asymmetry": 0.78, "isotope": "7Li", "quadrupole_coupling_size_MHz": 0.105, "highest_NQR_line_MHz": 0.058}, "Ir": {"Vzz_1e21_V_per_m2": -44.3, "asymmetry": 0.18, "Vzz_axis": "at 89° to its shortest bond (to F)", "isotope": "191Ir", "quadrupole_coupling_size_MHz": 873, "highest_NQR_line_MHz": 439}, "F1": {"Vzz_1e21_V_per_m2": 0.87, "asymmetry": 0.9}, "F2": {"Vzz_1e21_V_per_m2": 16.5, "asymmetry": 0.47}, "F3": {"Vzz_1e21_V_per_m2": 15.3, "asymmetry": 0.37}, "F4": {"Vzz_1e21_V_per_m2": 17.7, "asymmetry": 0.08}, "F5": {"Vzz_1e21_V_per_m2": 15.8, "asymmetry": 0.42}}}, "structure": {"cell": {"a": 6.892, "b": 7.31, "c": 5.612, "beta": 107.6}, "sites": [["Li", "2a", 0, 0, 0], ["Li", "4b", 0.1032, 0.2244, 0.4172], ["Ir", "2a", 0.4762, 0, 0.8252], ["F", "2a", 0.021, 0, 0.3202], ["F", "2a", 0.2073, 0, 0.8553], ["F", "2a", 0.7393, 0, 0.7727], ["F", "4b", 0.0531, 0.3078, 0.0766], ["F", "4b", 0.3992, 0.1907, 0.5658]], "relaxed_in": "r²SCAN", "starting_structure": "a calculated one from the Alexandria database"}, "ground_state": {"method": "r²SCAN", "program": "dft", "energy_above_hull_meV_per_atom": 67, "magnetic_order": "ferromagnetic", "kind_of_order_is_decided_in_this_method": false}, "notes_on_the_results": {"notes": ["By Löwdin's projections in the DFT code, Ir's d orbitals hold 6.70 electrons, and dxy + dx²−y² − (dxz + dyz)/2 − dz² is −0.61, with z along the axis of Vzz. These counts move charge from anions to cations, so they compare only between sites with like neighbours, and to about 0.03 electron. A positive imbalance makes Vzz more positive, but uneven p orbitals, which aren't counted, often outweigh it.", "The gradient at Ir is less sure than the known error says.", "Where the asymmetry is near 1, Vzz's sign and axis say little.", "The remaining notes are on the crystal's structure and ground state.", "The magnetic order is undecided, since the lowest states are too close to rank with confidence.", "Without a U, the gap in r²SCAN of a compound with moments on an open d shell can be several times too narrow.", "We don't give the band gap with spin–orbit coupling, which is in doubt."]}, "run_times": {"this_property": ["r²SCAN single point with electric field gradients (11 atoms, 288 k-points, spin-polarised): 93 s on 4 vCPUs (Intel Xeon).", "r²SCAN single point (11 atoms, 288 k-points, spin-polarised): 36 s on 16 vCPUs (Intel Xeon).", "Together these used 16 vCPU-minutes."]}}